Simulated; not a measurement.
{"formula": "BiAlOsO6", "space_group": "P312", "property": "magnetic ground state among collinear orders", "method": {"name": "r²SCAN", "program": "dft", "known_error": "On oxides and halides that come out as metals without a U in our tests, it told rightly whether a magnet has a net moment or is an antiferromagnet in 25 of 44, and gave moments to 32 of 38 that have no magnetic order. Its competing phases and elements may have used any of our builds. Put on one zero, their energies agreed within 0.13 meV per atom in nine of ten, but about one magnetic run in fifty ended in another state."}, "notes": ["The moments are spins alone, and a site's is that within a sphere whose radius is about 0.4 of its atom's shortest bond. That holds only a third to three quarters of a 4d or 5d ion's spin.", "The values with spin–orbit coupling rest on a further run, with no atom moved and the spins started along c. All the others leave it out.", "Without a U, r²SCAN can turn an insulating oxide or halide with moments into a metal.", "The magnetic orders were compared without spin–orbit coupling, which is strong on Os, and can change which is lowest.", "r²SCAN can give a metal moments that are too large, or that the real one lacks, and can choose the wrong order."], "caution": "Some of these results are doubtful; see the notes after them.", "values": {"magnetic_order": "antiferromagnetic", "kind_of_order_is_decided_in_this_method": false, "net_moment_μB_per_formula_unit": 0.0, "site_moments_μB": {"Os": [0.82, -0.82], "O": [0.06, -0.06]}, "with_spin_orbit": {"sizes_of_spin_moments_μB": {"Os": 0.76}}, "without_it_on_the_same_k_points": {"sizes_of_spin_moments_μB": {"Os": 0.82}}, "list_of_orders": [{"order": "the ground state's order (spins opposed in all of the Os–Os pairs at 4.91 Å and 2/3 at 5.05 Å)", "energy_meV_per_magnetic_atom": -9.6}, {"order": "spins opposed in half of the Os–Os pairs at 4.91 Å and 2/3 at 5.05 Å", "energy_meV_per_magnetic_atom": -5.3}, {"order": "parallel spins", "energy_meV_per_magnetic_atom": 0}, {"order": "spins opposed in none of the Os–Os pairs at 4.91 Å and 2/3 at 5.05 Å", "energy_meV_per_magnetic_atom": 6.6}]}, "structure": {"cell": {"a": 5.059, "c": 4.92}, "sites": [["Bi", "1a", 0, 0, 0], ["Al", "1d", "1/3", "2/3", 0.5], ["Os", "1f", "2/3", "1/3", 0.5], ["O", "6l", 0.0031, 0.3753, 0.2872]], "relaxed_in": "r²SCAN", "starting_structure": "a calculated one from the Alexandria database"}, "ground_state": {"method": "r²SCAN", "program": "dft", "energy_above_hull_meV_per_atom": 32}, "notes_on_the_results": {"notes": ["By their coarse meshes of k-points, the list's energies can be several meV off.", "The magnetic order is undecided, since the states that were compared may fill their orbitals differently. The values are for the one that ends lowest. Spins are opposed in all of the Os–Os pairs at 4.92 Å and in 2/3 at 5.06 Å. The spins form alternating (101) layers, 3.3 Å apart.", "This is the lowest state found from nine collinear starts. The list's distances and energies, per Os, are from rougher runs with fewer k-points, on the structure relaxed from parallel spins. With the two compared states relaxed and with the full k-points, this state lies 21 meV per Os below parallel spins. The list leaves out further states, from +0.2 up.", "This order drops a symmetry axis through the Os ions, whose partly filled d level can then take a filling of its orbitals that parallel spins may have missed. So its difference from parallel spins may not be a coupling of the spins, and the order is in doubt.", "In its magnetic order, a distortion strains the crystal by up to 0.8% and shifts atoms by up to 0.06 Å, which is averaged out in the structure that is given. Before that averaging, Os has 6 O (2 at 1.89, 2 at 1.91 and 2 at 1.95 Å)."]}}